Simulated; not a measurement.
{"material": "amorphous Ge₁₆Sn₁₂Se₇₂", "nominal_atomic_percent": {"Ge": 16.0, "Se": 72.0, "Sn": 12.0}, "how_its_cells_were_made": "A learned potential (a NEP) cooled 6 melts of about 100 atoms (starting temperature 1200 K) at 0.7 K/ps, under 0.3 GPa, and another, PET-MAD, annealed them. VASP, in r²SCAN+rVV10 without spin, then relaxed each glass's atoms and volume at 0 K. The melts were cooled under a load, which was chosen to bring six trial glasses near their measured densities. So fast a quench leaves more disorder than a real glass has, and the composition may really crystallise or unmix.", "cell": "Number 6 of 6. One cell's values scatter about the glass's.", "atoms_in_the_cell": {"Ge": 16, "Se": 72, "Sn": 12}, "structure": {"method": "A learned potential's quench, last relaxed in r²SCAN+rVV10 by our DFT code.", "cubic_cell_side_angstrom": 14.544, "positions_angstrom": {"Ge": [[8.83, 1.13, 1.81], [10.96, 4.13, 7.17], [11.49, 14.3, 0.74], [1.65, 3.63, 10.85], [5.15, 12.43, 3.01], [7.7, 5.42, 5.9], [8.91, 4.18, 14.22], [2.82, 0.42, 2.48], [1.19, 1.68, 5.2], [13.06, 8.66, 3.2], [11.98, 10.7, 0.49], [11.52, 9.8, 5.5], [4.87, 8.93, 2.21], [3.93, 0.68, 10.86], [6.75, 2.67, 11.53], [10.44, 12.44, 7.72]], "Se": [[9.03, 3.62, 8.48], [9.89, 9.57, 0.75], [14.39, 7.48, 10.1], [0.77, 6.04, 1.21], [5.42, 9.11, 13.14], [9.21, 14.0, 0.14], [6.86, 6.83, 7.66], [5.04, 9.51, 9.81], [4.45, 4.52, 6.25], [0.63, 10.77, 8.81], [4.94, 1.37, 8.81], [10.0, 11.26, 9.7], [11.81, 2.26, 5.82], [1.63, 1.28, 11.07], [5.84, 11.07, 6.27], [13.73, 9.15, 0.99], [1.0, 1.21, 7.52], [3.36, 7.94, 3.76], [8.24, 0.83, 11.39], [7.34, 11.69, 2.61], [12.75, 4.99, 8.3], [1.35, 13.21, 3.18], [14.31, 0.26, 3.86], [7.03, 10.76, 13.5], [3.7, 10.95, 1.81], [7.97, 0.49, 3.88], [2.56, 7.9, 6.9], [13.75, 6.52, 3.94], [11.33, 7.44, 11.59], [12.28, 12.51, 2.07], [13.01, 0.52, 13.62], [5.03, 1.59, 12.78], [11.02, 3.34, 13.71], [5.23, 7.52, 0.32], [10.02, 5.44, 5.45], [7.01, 9.4, 3.18], [4.69, 12.92, 5.32], [0.8, 3.96, 4.68], [3.62, 12.39, 13.0], [4.11, 12.88, 10.73], [12.04, 5.35, 2.85], [4.41, 4.27, 2.07], [8.98, 14.29, 7.44], [9.26, 6.24, 0.65], [13.66, 10.44, 4.69], [1.67, 1.86, 0.97], [2.22, 10.49, 12.75], [12.11, 8.61, 7.44], [7.19, 6.37, 3.75], [9.06, 9.66, 13.08], [12.67, 12.94, 7.02], [14.21, 12.54, 10.01], [4.22, 7.43, 10.7], [2.19, 11.91, 7.41], [12.12, 1.14, 10.0], [7.43, 2.81, 0.98], [3.13, 4.86, 12.28], [4.89, 14.33, 1.58], [1.94, 4.39, 8.65], [7.51, 4.73, 12.34], [10.71, 8.62, 3.61], [7.98, 8.73, 6.8], [3.45, 1.38, 4.56], [9.68, 11.29, 5.77], [12.19, 11.17, 12.75], [6.46, 3.36, 5.82], [14.07, 4.01, 11.96], [0.38, 13.83, 14.13], [11.16, 1.59, 2.3], [5.65, 3.46, 9.58], [0.16, 8.06, 12.34], [9.3, 7.18, 10.36]], "Sn": [[9.65, 1.34, 9.36], [0.93, 5.76, 13.25], [2.22, 6.9, 9.22], [11.88, 5.88, 0.14], [4.72, 5.81, 4.05], [11.38, 4.84, 10.73], [10.49, 14.4, 4.58], [9.84, 8.91, 8.57], [1.9, 4.0, 2.33], [13.01, 0.87, 7.62], [3.89, 10.01, 7.58], [0.1, 11.91, 12.47]]}}, "density": {"method": "The volume that VASP's r²SCAN+rVV10 gave after the learned potential's quench.", "known_error": "It was about 4% under the measured density in 32 chalcogenide glasses and films.", "g_per_cm3": 4.46}, "thermal_conductivity": {"method": "Calculated by the harmonic theory of Allen and Feldman, in r²SCAN+rVV10 without spin, by our plane-wave PAW DFT code. That relaxed the cell's atoms again at its volume, to 0.003 eV/Å, and found its force constants by perturbation theory, at 300 eV and Γ. They were interpolated to 4×4×4 wavevectors, with the long-ranged forces of the Born charges. A mode's diffusivity sums its couplings to the others by the heat flux, and we gave that sum's delta function a Gaussian's standard deviation of 0.36 meV, which is four spacings of the lower half of the modes. The modes have Bose–Einstein statistics, and the structure is frozen at every temperature. Anharmonicity, the long free paths of sound waves, any electrons' heat and a film's interfaces are left out.", "known_error": "It usually reads low, and it failed its check on changes. For about 35 chalcogenide glasses and films at room temperature, it gave a median of about 0.75 of the measured value, and 0.6 to 1.15 for eight in ten. Most bulk selenides read about 0.7, as did Ge₂Sb₂Te₅, the best-measured film, while one laboratory's films and two Te-rich glasses mostly read high. It followed the changes among bulk Ge–Ga–Se glasses, but among like tellurides it did worse than assuming none. Other temperatures are unchecked, and many such glasses soften or crystallise below 600 K.", "cautions": ["Some of these results are doubtful; see the notes after them."], "at_300_k_w_per_m_k": 0.135, "along_x_y_and_z_at_300_k_w_per_m_k": [0.12, 0.149, 0.137], "by_temperature_w_per_m_k": {"100 K": 0.124, "150 K": 0.13, "200 K": 0.133, "250 K": 0.135, "300 K": 0.135, "400 K": 0.136, "500 K": 0.137, "600 K": 0.137}, "notes_on_the_results": {"cautions": ["In this cell, some interpolated modes away from Γ are imaginary, and are left out."]}}, "dielectric_response": {"method": "Perturbation theory in r²SCAN+rVV10 by our DFT code, on one shifted k-point, with the ions' part from the harmonic modes at Γ. One soft mode can dominate that part in a cell.", "known_error": "These weren't checked against measurements, and defect levels in a quenched cell's gap can inflate them. In 99 chalcogenide cells the electronic constant was a median 6% above that of a method in VASP, and the static one 9%.", "electronic_dielectric_constant": 6.96, "static_dielectric_constant": 10.1, "mean_born_charges_e": {"Ge": 2.43, "Se": -1.0, "Sn": 2.76}}, "run_times": ["r²SCAN+rVV10 relaxation, perturbation theory with a field and Allen–Feldman sums in our DFT code (100 atoms): 1,067 s on 16 vCPUs (AMD EPYC)."]}